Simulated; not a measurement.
{"subject": "Segregation of Sn in place of Al to the coincidence interface of Al-terminated θ-CuAl2(001) with two sheets of graphene", "series": ["Guests in place of Al at the coincidence interface of Al-terminated θ-CuAl2(001) with two sheets of graphene, in which the guest changes", "Sn in place of Al at the interfaces of CuAl2 (θ phase), in which the other material or the faces that meet changes"], "method": "Plane-wave PAW r²SCAN+rVV10, at a cutoff of 450 eV, with no spin–orbit coupling, zero-point energy or entropy. The periodic cell has 170 sites and one guest for every 1.08 nm² of the interface, 8.5 Å from its images. Its size is fixed, and its second interface, whose atoms are held, is 13.3 Å away across the CuAl2. The learned potential PET-MAD proposed forms at the interface from 92 starts. r²SCAN+rVV10 relaxed 8 of those forms, mostly the likeliest to be lowest. The perfect crystal, in a cell of 96 sites, was searched likewise. Throughout, the perfect crystal included, the guest replaces one Al atom. It may prefer another sort of site, which isn't compared here. A guest beside a vacancy wasn't tried, and a large one may lie lower there. Nor was it tried on the sites of the C or inside that, where it may lie lower. Relaxations ran to 0.015 eV/Å, looser than the program's default, on 5 k-points with a Gaussian smearing of 0.25 eV. Each energy is a single point on 27 k-points, at a smearing of 0.15 eV, with a search for lower electronic states, extrapolated to no smearing. In those the program solves a few k-points and interpolates to the rest, which isn't its default, and the search's trials take a coarser mesh. The other cells' meshes are about as dense. The other methods are such single points on r²SCAN+rVV10's lowest structures, scaled to their own volume of CuAl2: rev-vdW-DF2 (390 eV, lengths × 1.0121) and RPBE+D4 (390 eV, lengths × 0.9952). Neighbours are an element's atoms up to 1.25 times as far as its nearest. A Bader charge is left out where the program warned that the basins are ill-defined. A segregation energy is a form's energy less that of the guest's lowest form in the perfect crystal, so a negative one means that the interface binds it. Whether the guest would dissolve or precipitate isn't tested.", "known_errors": "In our tests on 6 cases at interfaces, twice the area moved the lowest segregation energy by 0.04 eV on average (8% of the mean size, and at most 0.11 eV), and the change in the work of separation by 0.07 eV on average (8% of the mean size, and at most 0.18 eV). Harder searches on other potentials found a form over 0.05 eV lower, in the bulk or at the interface, in none of 20 random cases, and on the faces in 4 of 20. None of those tests had a compound wire or SiO2. ", "lab_check": "Too few measurements could be compared to pass or fail our segregation energies at interfaces. Against the only one, a loosely measured enthalpy at Al's interface with Al₂O₃, r²SCAN bound the guest too weakly, by 57% of the measured size.", "clean_interface": {"method": "r²SCAN+rVV10", "surface_cells_of_wire_and_partner": [3, 20], "angle_between_their_shortest_lattice_vectors_deg": 15.0, "wire_strain_percent": 0, "partner_principal_strains_percent": [3.5, -0.4], "wire_thickness_A": 13.3, "partner_thickness_A": 6.5, "wire_atoms_in_a_full_layer": 18, "wire_atoms_added_at_the_interface": 0, "wires_outer_layers": [{"atoms": 12, "spacing_from_the_partners_first_layer_A": 3.49}, {"atoms": 6, "spacing_from_the_partners_first_layer_A": 4.45}], "pairs_across_the_interface": {"Al-C": {"shortest_A": 3.5}, "Cu-C": {"shortest_A": 4.48}}, "work_of_separation_J_m2": 0.35, "work_of_parting_one_layer_within_the_wire_J_m2": 2.4, "found_by": "learned potentials' searches over translations and the number of the wire's formula units, with the lowest forms relaxed in r²SCAN+rVV10. The orientation and termination were chosen, and the interface was kept sharp."}, "doubts": ["Some of these results are doubtful; see the notes after them."], "in_the_perfect_crystal": [{"form": "in place of Al", "r²SCAN+rVV10": {"site_without_the_guest": {"neighbours": "4 Cu at a mean 2.55 Å and 11 Al at a mean 3.04 Å", "Voronoi_volume_A3": 15.5}, "guest_to_neighbours_A": {"Cu": [2.64, 2.64, 2.64, 2.64], "Al": [2.74, 2.97, 2.97, 3.07, 3.08, 3.08, 3.08, 3.21, 3.21, 3.32, 3.32]}, "guest_Voronoi_volume_A3": 16.7, "largest_move_of_the_host_A": 0.16, "guest_Bader_charge_e": -0.36}}], "at_the_interface": [{"form": "in place of Al, 1.7 Å from the plane", "such_places_per_nm2": 1.86, "r²SCAN+rVV10": {"site_without_the_guest": {"neighbours": "2 Cu at a mean 2.46 Å and 8 Al at a mean 3.01 Å", "Voronoi_volume_A3": 20.4}, "guest_to_neighbours_A": {"Cu": [2.63, 2.64], "Al": [2.77, 3.0, 3.06, 3.07, 3.36, 3.37, 3.38, 3.39], "C": [3.32, 3.44, 3.65, 3.75, 3.84, 3.99, 4.02, 4.09]}, "guest_Voronoi_volume_A3": 22.8, "largest_move_of_the_host_A": 0.29, "guest_Bader_charge_e": -0.12, "segregation_energy_eV": -0.75}}, {"form": "in place of Al, 1.7 Å from the plane (the roomiest site)", "such_places_per_nm2": 1.86, "r²SCAN+rVV10": {"site_without_the_guest": {"neighbours": "2 Cu at a mean 2.46 Å and 8 Al at a mean 3.01 Å", "Voronoi_volume_A3": 20.4}, "guest_to_neighbours_A": {"Cu": [2.64, 2.64], "Al": [2.77, 3.01, 3.05, 3.06, 3.36, 3.37, 3.38, 3.4], "C": [3.3, 3.5, 3.61, 3.69, 3.99, 4.01, 4.05]}, "guest_Voronoi_volume_A3": 22.8, "largest_move_of_the_host_A": 0.31, "guest_Bader_charge_e": -0.12, "segregation_energy_eV": -0.75}}, {"form": "in place of Al, 1.8 Å from the plane", "such_places_per_nm2": 0.93, "r²SCAN+rVV10": {"site_without_the_guest": {"neighbours": "2 Cu at a mean 2.46 Å and 8 Al at a mean 3.00 Å", "Voronoi_volume_A3": 20.3}, "guest_to_neighbours_A": {"Cu": [2.63, 2.63], "Al": [2.78, 2.99, 3.12, 3.12, 3.29, 3.3, 3.35, 3.35], "C": [3.3, 3.52, 3.53, 3.73, 3.91, 3.92, 4.08]}, "guest_Voronoi_volume_A3": 22.8, "largest_move_of_the_host_A": 0.21, "guest_Bader_charge_e": -0.1, "segregation_energy_eV": -0.72}}, {"form": "in place of Al, 1.8 Å from the plane", "such_places_per_nm2": 1.86, "r²SCAN+rVV10": {"site_without_the_guest": {"neighbours": "2 Cu at a mean 2.47 Å and 7 Al at a mean 2.97 Å", "Voronoi_volume_A3": 20.3}, "guest_off_that_site_A": 0.32, "guest_to_neighbours_A": {"Cu": [2.63, 2.63], "Al": [2.79, 2.99, 3.18, 3.18, 3.26, 3.26, 3.27, 3.27], "C": [3.34, 3.38, 3.57, 3.65, 3.86, 3.9, 3.91, 3.98]}, "guest_Voronoi_volume_A3": 22.3, "largest_move_of_the_host_A": 0.12, "segregation_energy_eV": -0.71}}, {"form": "in place of Al, 1.8 Å from the plane", "such_places_per_nm2": 1.86, "r²SCAN+rVV10": {"site_without_the_guest": {"neighbours": "2 Cu at a mean 2.46 Å and 8 Al at a mean 3.00 Å", "Voronoi_volume_A3": 20.2}, "guest_off_that_site_A": 0.34, "guest_to_neighbours_A": {"Cu": [2.62, 2.63], "Al": [2.81, 2.99, 3.19, 3.19, 3.22, 3.23, 3.29, 3.3], "C": [3.44, 3.46, 3.54, 3.55, 3.6, 3.63, 4.14, 4.19]}, "guest_Voronoi_volume_A3": 22.2, "largest_move_of_the_host_A": 0.12, "segregation_energy_eV": -0.71}}, {"form": "in place of Al, 1.7 Å from the plane", "such_places_per_nm2": 1.86, "r²SCAN+rVV10": {"site_without_the_guest": {"neighbours": "2 Cu at a mean 2.46 Å and 8 Al at a mean 3.00 Å", "Voronoi_volume_A3": 20.3}, "guest_off_that_site_A": 0.35, "guest_to_neighbours_A": {"Cu": [2.62, 2.62], "Al": [2.8, 2.98, 3.14, 3.16, 3.26, 3.26, 3.31, 3.32], "C": [3.28, 3.33, 3.61, 3.69, 3.78, 3.86, 3.98, 4.02]}, "guest_Voronoi_volume_A3": 22.4, "largest_move_of_the_host_A": 0.09, "segregation_energy_eV": -0.7}}, {"form": "in place of Al, 4.0 Å from the plane (the tightest site)", "such_places_per_nm2": 1.86, "r²SCAN+rVV10": {"site_without_the_guest": {"neighbours": "4 Cu at a mean 2.57 Å and 11 Al at a mean 3.00 Å", "Voronoi_volume_A3": 15.1}, "guest_to_neighbours_A": {"Cu": [2.62, 2.62, 2.68, 2.69], "Al": [2.75, 2.92, 2.95, 2.98, 2.99, 3.09, 3.1, 3.18, 3.19, 3.31, 3.31]}, "guest_Voronoi_volume_A3": 16.4, "largest_move_of_the_host_A": 0.16, "segregation_energy_eV": 0.15}}], "lowest_form": {"segregation_energy_eV": {"r²SCAN+rVV10": -0.75, "rev-vdW-DF2": -0.61, "RPBE+D4": -0.81}, "agreement": "The methods agree on the sign. In r²SCAN+rVV10, rev-vdW-DF2 and RPBE+D4 the interface binds the guest. They span 0.20 eV, or 25% of the largest."}, "cohesion": {"method": "The cell is parted between its two materials by 13 Å of vacuum, with a dipole correction, and relaxed. The change in the work of separation is the guest's energy on the faces less that in its lowest form at the interface (Rice and Wang's measure), so a positive one strengthens it and a negative one embrittles it. This is ideal brittle parting, with no plasticity, and it matters only as far as the guest gathers there. r²SCAN+rVV10 relaxed 1 of the potential's forms on the faces. The two materials stay joined at the cell's second interface.", "lab_check": "This sort missed its lab check, of the sign of a guest's effect on adhesion. With the guest in the lowest form that counted on either face, r²SCAN (in some cases r²SCAN+rVV10) had the right sign in 12 of 13 cases where it lowers a measured adhesion, and in 6 of 11 where it raises one (3 of 11 before we found values on oxides' faces unsound, and stopped counting them). With the guest kept on the wire's face those were 9 of 13 and 9 of 11. Most of the measurements are loose, and a bare face can be far more reactive than a real one.", "doubts": ["Some of these results are doubtful; see the notes after them."], "with_the_guest_on_the_face_of_the_wire": {"form": "in place of Al, 0.7 Å beyond the outermost plane of the face of CuAl2", "r²SCAN+rVV10": {"site_without_the_guest": {"neighbours": "2 Cu at a mean 2.46 Å and 8 Al at a mean 3.00 Å"}, "guest_off_that_site_A": 0.75, "guest_to_neighbours_A": {"Cu": [2.71, 2.71], "Al": [2.91, 3.01, 3.01, 3.05, 3.52, 3.52, 3.59, 3.59]}, "largest_move_of_the_host_A": 0.2, "guest_Bader_charge_e": -0.07, "change_in_work_function_eV": 0.04, "segregation_energy_eV": -0.81}, "change_in_work_of_separation_eV_per_guest": {"r²SCAN+rVV10": -0.06, "rev-vdW-DF2": -0.13, "RPBE+D4": -0.03}, "at_this_coverage": {"r²SCAN+rVV10": {"J_m2": -0.01, "percent_of_the_clean_work": -2.6}}, "agreement": "In r²SCAN+rVV10 and rev-vdW-DF2 it lowers the work of this parting, which may not be the easiest. In RPBE+D4 the value is within 0.05 eV of zero. They span 0.10 eV, or 77% of the largest."}, "with_the_guest_on_the_face_of_the_other_material": "No form there counted, so there's no value, though that parting may be the easier one.", "notes_on_the_results": {"doubts": ["In RPBE+D4, on the faces, the program questioned a state or an energy (dispersion_reference_change)."]}}, "structure": {"about": "The lowest form at the interface, relaxed in r²SCAN+rVV10, in Å, from the guest outwards. The interface is normal to z.", "cell": [[5.99, 5.99, 0.0], [-11.981, 5.99, 0.0], [-0.42, -0.42, 19.72]], "atoms": "Sn 0.00 0.00 0.00; Cu 0.86 -2.18 -1.19; Cu -2.20 0.87 -1.17; Al 1.95 1.95 -0.22; Al -1.21 -1.20 -2.48; Al -0.14 1.80 -2.47; Al 1.79 -0.11 -2.49; C -0.06 -0.48 3.28; Al -3.10 -1.27 -0.28; Al 3.06 -1.38 -0.32; Al -1.25 -3.12 -0.27; Al -1.40 3.07 -0.31; C -0.46 0.91 3.29; C 1.34 -0.88 3.28; C -1.06 -1.48 3.28; C 0.54 1.92 3.28; C -1.86 1.32 3.28; C 2.34 0.12 3.27; C 1.93 1.51 3.27; Cu 3.83 0.80 -1.24; Cu 0.78 3.85 -1.21; C -2.45 -1.08 3.27; Cu 0.82 -2.15 -3.65; Cu -2.17 0.83 -3.64; C 1.74 -2.28 3.28; C -2.86 0.31 3.27; C -0.66 -2.88 3.26; Al 1.74 -4.28 -0.29; C 0.14 3.31 3.27; Al -4.29 1.78 -0.28; C 0.74 -3.28 3.27; C -2.26 2.71 3.27; Al 2.89 2.90 -2.57; Al -0.15 -0.13 -4.86; Al -0.12 -4.21 -2.52; Al -4.23 -0.11 -2.50; Al 2.88 -3.11 -2.54; Al -3.13 2.89 -2.54; C 3.73 -0.29 3.27; C 2.94 2.52 3.26; C -1.26 3.71 3.26; C -3.46 -2.08 3.26; C 3.13 -2.68 3.27; Cu 0.81 3.83 -3.66; Cu 3.82 0.83 -3.68; C -4.25 0.72 3.26; Al 1.77 1.79 -4.89; C 4.13 -1.68 3.27; Al 4.77 -1.24 -2.57; Al -1.25 4.79 -2.55; Al -1.22 2.85 -4.87; Al 2.84 -1.19 -4.89; C 4.73 0.72 3.26; C -3.65 3.11 3.25; C 1.14 -4.67 3.27; C 4.33 2.11 3.26; Al 4.88 -3.22 -0.22; Al -3.24 4.89 -0.22; Al 5.90 -0.14 -0.29; Al -1.21 -3.12 -4.88; Al -3.15 -1.20 -4.87; C -4.66 2.11 3.25; C -4.85 -1.68 3.26; Al -6.14 -0.07 -0.28; C -5.25 -0.29 3.26; C -1.66 5.11 3.26; C 3.54 -4.07 3.26; Cu 0.81 -2.15 -6.06; Cu -2.18 0.82 -6.05; Cu 3.81 -5.15 -1.29; C 2.53 -5.08 3.26; C -0.45 0.77 6.56; C 0.95 0.37 6.56; Al 1.78 -4.18 -4.90; Al -4.20 1.79 -4.89; C 5.53 -2.08 3.26; C -1.44 -0.23 6.59; C 1.35 -1.02 6.58; C -1.05 -1.62 6.58; Al -6.11 1.78 -2.57; C -4.06 4.51 3.25; C 0.35 -2.02 6.64; C 6.13 0.31 3.26; C -0.86 2.16 6.58; C 1.94 1.38 6.57; C -3.05 5.51 3.25; Cu 0.81 3.81 -6.06; Cu 3.81 0.84 -6.07; C -2.85 0.18 6.63; C 2.74 -1.43 6.56; Cu 6.81 -2.17 -1.30; C 1.55 2.77 6.58; C -6.05 2.52 3.25; C -2.05 -2.62 6.55; C 0.15 3.17 6.63; C 6.53 -1.08 3.26; C -2.25 2.57 6.56; C -6.65 0.12 3.25; Cu 3.81 -5.15 -3.72; Al -1.23 -1.21 -7.25; Al -0.15 1.77 -7.25; Al 1.77 -0.10 -7.26; C 3.34 0.97 6.62; C 0.75 -3.42 6.62; C -3.25 1.58 6.58; Al 4.78 -3.11 -4.92; Al -3.13 4.79 -4.92; C 3.75 -0.43 6.60; Al 5.85 -0.12 -4.92; C -3.85 -0.83 6.58; C -3.44 -2.22 6.56; C 3.15 -2.82 6.56; Al -6.13 -0.13 -4.90; C 2.15 -3.82 6.58; C -7.05 1.51 3.25; C -0.25 -4.42 6.57; Cu 6.82 -2.16 -3.72; C -2.65 3.97 6.55; C 4.35 1.98 6.57; Al 7.75 -0.11 -2.57; C -4.64 1.97 6.57; Al 2.85 2.88 -7.26; C 5.14 -0.82 6.57; Al -0.13 -4.19 -7.26; Al 2.87 -3.09 -7.26; Al -4.24 -0.13 -7.25; C -1.65 4.96 6.58; C -5.24 -0.42 6.56; Al -3.12 2.87 -7.27; C 4.54 -3.22 6.56; C -5.64 0.97 6.56; Cu 0.83 -2.15 -8.47; Al -1.24 4.78 -7.26; Cu -2.21 0.81 -8.46; Al 4.76 -1.19 -7.28; C 2.54 -5.21 6.62; Cu 3.82 -5.15 -6.09; C -4.04 4.38 6.57; C 5.54 -2.22 6.60; C -5.04 3.37 6.62; C 6.14 0.18 6.56; C -6.24 -1.42 6.59; Cu 0.43 -2.53 8.87; Cu -2.68 0.34 8.88; Cu 0.79 3.81 -8.46; Cu 3.82 0.85 -8.48; Cu 6.81 -2.16 -6.10; Cu 0.31 3.33 8.88; Cu 3.42 0.47 8.87; Al -0.17 -0.12 -9.60; Al -6.11 1.79 -7.28; C -7.03 1.38 6.58; Al 1.75 1.76 -9.59; C 7.53 -0.23 6.57; Al -1.28 2.83 -9.59; Al 2.88 -1.18 -9.60; Al -1.21 -3.08 -9.60; Al -3.18 -1.25 -9.59; C -8.04 0.37 6.64; Al 1.79 -4.17 -9.60; Cu 3.82 -5.14 -8.48; Al 7.75 -0.10 -7.27; Al -4.25 1.78 -9.59; Cu 3.43 -5.53 8.87; Cu 6.82 -2.14 -8.48; Al 4.78 -3.09 -9.60; Al -3.11 4.81 -9.60; Cu 6.43 -2.54 8.87; Al 5.88 -0.08 -9.60; Al -6.13 -0.14 -9.60"}, "notes_on_the_results": {"doubts": ["In RPBE+D4, at the interface, the program questioned a state or an energy (dispersion_reference_change)."]}, "run_times": ["r²SCAN+rVV10 stresses of the perfect crystal, for its lattice, in the DFT code (6 atoms): 122 s on 16 vCPUs (AMD EPYC).", "relaxations with the learned potential PET-MAD, which propose the guest's sites, 3 runs (96 to 170 atoms): 35 to 427 s each on 16 vCPUs (AMD EPYC, Intel Xeon).", "r²SCAN+rVV10 relaxation, 16 runs (96 to 170 atoms): 70 to 1,735 s each on 8 vCPUs (AMD EPYC, AMD EPYC 9755, Intel Xeon, Intel Xeon 6975P-C).", "r²SCAN+rVV10 single point, with a search for lower electronic states, in the DFT code, 2 runs (96 atoms): 279 to 404 s each on 8 vCPUs (AMD EPYC, Intel Xeon).", "rev-vdW-DF2 stresses of the perfect crystal, for its lattice, in the DFT code (6 atoms): 88 s on 16 vCPUs (AMD EPYC).", "rev-vdW-DF2 single point, with a search for lower electronic states, in the DFT code, 2 runs (96 atoms): 148 to 165 s each on 8 vCPUs (AMD EPYC).", "RPBE+D4 stresses of the perfect crystal, for its lattice, in the DFT code (6 atoms): 64 s on 16 vCPUs (AMD EPYC).", "RPBE+D4 single point, with a search for lower electronic states, in the DFT code, 2 runs (96 atoms): 148 to 210 s each on 8 vCPUs (AMD EPYC).", "r²SCAN+rVV10 single point, with a search for lower electronic states, in the DFT code, 2 runs (170 atoms): 30 to 40 s each on one H200.", "r²SCAN+rVV10 single point, with a search for lower electronic states, in the DFT code, 5 runs (170 atoms): 35 to 47 s each on one H100.", "r²SCAN+rVV10 single point, with a search for lower electronic states, in the DFT code, 3 runs (170 atoms): 535 to 572 s each on 16 vCPUs (AMD EPYC, AMD EPYC 9755).", "rev-vdW-DF2 single point, with a search for lower electronic states, in the DFT code, 2 runs (170 atoms): 26 to 28 s each on one H100.", "rev-vdW-DF2 single point, with a search for lower electronic states, in the DFT code, 2 runs (170 atoms): 19 to 22 s each on one H200.", "RPBE+D4 single point, with a search for lower electronic states, in the DFT code, 2 runs (170 atoms): 25 to 27 s each on one H100.", "RPBE+D4 single point, with a search for lower electronic states, in the DFT code, 2 runs (170 atoms): 18 to 20 s each on one H200."]}